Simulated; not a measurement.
{"formula": "Hg2Mn3O8", "space_group": "C2/m", "property": "magnetic ground state among collinear orders", "method": {"name": "r²SCAN+U (U = 1.7 eV on Mn)", "program": "dft", "known_error": "On oxides and halides with a U in our tests, it told rightly whether a magnet has a net moment or is an antiferromagnet in 158 of 184, missed measured ordered moments by 0.3 μB on average, and gave an order to 10 of 11 that really have none. Its competing phases and elements may have used any of our builds. Put on one zero, their energies agreed within 0.13 meV per atom in nine of ten, but about one magnetic run in fifty ended in another state."}, "notes": ["The moments are spins alone, and a site's is that within a sphere whose radius is about 0.4 of its atom's shortest bond.", "A label such as Mn1 counts that element's sites, in the structure's order.", "The values with spin–orbit coupling rest on a further run, with no atom moved and the spins started along c. All the others leave it out.", "In our tests on oxides, the gap in r²SCAN with a U missed measured ones by 0.5 eV on average, and was about as often too wide as too narrow."], "caution": "Some of these results are doubtful; see the notes after them.", "values": {"magnetic_order": "antiferromagnetic", "kind_of_order_is_decided_in_this_method": true, "net_moment_μB_per_formula_unit": 0.0, "site_moments_μB": {"Mn1": [2.68, -2.68], "Mn2": [2.61, -2.61], "O1": [0.06, -0.06], "O3": [0.03, -0.03]}, "with_spin_orbit": {"sizes_of_spin_moments_μB": {"Mn": 2.64}}, "without_it_on_the_same_k_points": {"sizes_of_spin_moments_μB": {"Mn": 2.64}}, "list_of_orders": [{"order": "the ground state's order (spins opposed in none of the Mn2–Mn2 pairs at 2.84 Å, none of the Mn1–Mn2 pairs at 2.91 Å, all of the Mn2–Mn2 pairs at 5.49 Å and all of the Mn1–Mn2 pairs at 5.50 Å)", "energy_meV_per_magnetic_atom": -1.4}, {"order": "parallel spins", "energy_meV_per_magnetic_atom": 0}, {"order": "spins opposed in all of the Mn2–Mn2 pairs at 2.84 Å, none of the Mn1–Mn2 pairs at 2.91 Å, half of the Mn2–Mn2 pairs at 5.49 Å and half of the Mn1–Mn2 pairs at 5.50 Å", "energy_meV_per_magnetic_atom": 4.9}]}, "structure": {"cell": {"a": 10.989, "b": 5.832, "c": 4.979, "beta": 107.33}, "sites": [["Hg", "4i", 0.278, 0, 0.8384], ["Mn", "2a", 0, 0, 0], ["Mn", "4h", 0, 0.2569, 0.5], ["O", "4i", 0.0936, 0, 0.3927], ["O", "4i", 0.3998, 0, 0.5528], ["O", "8j", 0.0992, 0.2222, 0.8809]], "relaxed_in": "r²SCAN+U (U = 1.7 eV on Mn)", "starting_structure": "a calculated one, made by putting other elements into a structure from the Materials Project or the Crystallography Open Database and relaxing it with the learned potential PET-OMat"}, "ground_state": {"method": "r²SCAN+U", "program": "dft", "energy_above_hull_meV_per_atom": 0}, "notes_on_the_results": {"notes": ["By their coarse meshes of k-points, the list's energies can be several meV off.", "Spins are parallel out to 5.00 Å, and opposed in all of the Mn2–Mn2 pairs at 5.49 Å and in all of the Mn1–Mn2 pairs at 5.50 Å. The spins form alternating (100) layers, 5.2 Å apart.", "This is the lowest state found from 14 collinear starts. The list's distances and energies, per Mn, are from rougher runs with fewer k-points, on the structure relaxed from parallel spins. With the full k-points, and relaxed only where that promised a gain, this state lies 1.4 meV per Mn below parallel spins. Relaxing this order promised next to no gain, so its structure is the one to which the parallel start relaxed. The list leaves out further states, from +8.4 up."]}}